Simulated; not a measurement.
{"formula": "Y2MgP", "space_group": "R-3m", "property": "plasma frequency and Fermi velocity", "method": {"name": "r²SCAN+rVV10", "program": "The DFT code and BoltzTraP2 26.3.1", "known_error": "In our tests on 28 metals, its plasma frequencies missed the measured ones by 13% in the median and were mostly too high, most of all in the magnets Fe and FeSn, at 1.7 and 2.6 times the measured."}, "notes": ["BoltzTraP2 interpolated the bands from 264 irreducible k-points. The sums over the Fermi surface are at 300 K, without spin–orbit coupling. The plasma frequency is Drude's, unscreened. All electrons are taken to have one mean free path λ, which isn't calculated. Correlations that make electrons heavier are left out."], "values": {"plasma_frequency_eV": 2.74, "rms_fermi_velocity_1e5_m_per_s": 3.66, "resistivity_times_mean_free_path_1e-16_ohm_m2": 26.3, "lowest_plasma_frequency_eV": 1.84, "highest_plasma_frequency_eV": 3.09, "resistivity_times_mean_free_path_along_best_axis_1e-16_ohm_m2": 21.4, "resistivity_times_mean_free_path_along_worst_axis_1e-16_ohm_m2": 48.4}, "structure": {"cell": {"a": 3.857, "c": 25.298}, "sites": [["Y", "6c", 0, 0, 0.2301], ["Mg", "3a", 0, 0, 0], ["P", "3b", 0, 0, 0.5]], "relaxed_in": "r²SCAN+rVV10", "starting_structure": "a calculated one from the Alexandria database"}, "ground_state": {"method": "r²SCAN+rVV10", "program": "dft", "energy_above_hull_meV_per_atom": 126, "magnetic_order": "none"}, "notes_on_the_results": {"notes": ["The plasma frequency is 3.09 eV in the ab plane and 1.84 along c, with a root mean square of 2.74. On their own k-mesh, these sums have 0.58 states per eV and atom at the Fermi level.", "The resistivity times λ is 21.4 × 10⁻¹⁶ Ω m² in the ab plane and 48.4 along c, with a harmonic mean of 26.3."]}, "run_times": {"this_property": ["r²SCAN+rVV10 single point with band energies, 2 runs (4 atoms, 400 k-points): 8 s (bands at 80 k-points) and 10 s (bands at 264 k-points) on 4 vCPUs (AMD EPYC).", "r²SCAN+rVV10 single point with band energies (4 atoms, 400 k-points, bands at 320 k-points): 6 s on 16 vCPUs (AMD EPYC).", "BoltzTraP2, band interpolation and Boltzmann transport, 2 runs (4 atoms, 3 bands): 5 s (264 irreducible k-points) and 6 s (80 irreducible k-points) on 4 vCPUs (Intel Xeon).", "Together these used 3.5 vCPU-minutes."]}}